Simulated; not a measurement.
{"formula": "Np2Co2In", "space_group": "P4/mbm", "property": "Bader charges", "method": {"name": "r²SCAN, with Bader's analysis of the density", "program": "our DFT code", "known_error": "In our tests on over 100 crystals, our DFT code's and VASP's mean charges of an element differed by 0.01 e in the median, and by about 0.3 e at most, in perchlorates, where our DFT code's match a calculation with all the electrons."}, "notes": ["A Bader charge is not an oxidation state: in a salt it's usually smaller, and in an alloy it also counts how the atoms share the space.", "Our own script averages the atoms' charges, and gives any maximum of the density on a bond between two like atoms of a non-metal or metalloid to those atoms.", "Electrons between the atoms, as in an electride, count as an atom's unless the density has a maximum there.", "The values leave out spin–orbit coupling.", "The remaining notes are on the crystal's structure and ground state.", "r²SCAN puts the magnetic metals Cr, Fe and Co too low in energy beside many of their compounds, so one that has been made can seem unstable, most of all where that element is among its competing phases.", "A partly filled 5f shell has several states in r²SCAN, and a calculation can end in one that is up to 0.1 eV per atom above the lowest, with another gap and another ranking of the magnetic orders. In our tests, r²SCAN's volumes for metals with moments on uranium, plutonium or americium ran from 6% too small to 15% too large.", "The ground state's moments on neptunium are the spins alone, without the orbital moments that spin–orbit coupling brings. The real moments on neptunium, and their order, may be quite different, and in many such metals they vanish.", "DFT can miss strong correlation in the 5f bands of neptunium, so the real states at the Fermi level may be quite different.", "r²SCAN can give a metal moments that are too large, or that the real one lacks, and can choose the wrong order."], "values": {"mean_charges_e": {"Np": 1.0, "Co": -0.83, "In": -0.34}, "mean_basin_volumes_Å3": {"Np": 20.8, "Co": 16.3, "In": 22.6}}, "structure": {"cell": {"a": 7.557, "c": 3.391}, "sites": [["Np", "4g", 0.1678, 0.6678, 0], ["Co", "4h", 0.3694, 0.8694, 0.5], ["In", "2b", 0, 0, 0.5]], "relaxed_in": "r²SCAN", "starting_structure": "a calculated one from the Open Quantum Materials Database"}, "ground_state": {"method": "r²SCAN", "program": "our DFT code", "energy_above_hull_meV_per_atom": 50, "magnetic_order": "ferrimagnetic"}, "run_times": {"this_property": ["Our DFT code, r²SCAN single point with Bader charges (10 atoms, 450 k-points, spin-polarised): 61 s on 16 vCPUs (AMD EPYC)."]}}